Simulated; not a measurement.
{"film": "amorphous SiOCN with 11% H", "guest": "Pt", "charge": "0", "method": "Plane-wave PAW DFT in our DFT code, at Γ, in fixed periodic cells with one added atom of the guest. Many starts were proposed by a learned potential, and r²SCAN found every structure here, with a cutoff of 330 eV, coarse grids and a held total spin. Energies are single points at those structures, with a free spin and the program's search for lower electronic states, in r²SCAN, r²SCAN+rVV10 and PBEsol at 570 eV, and in HSE06 and DD-PBE0 at 510 eV. (The cutoffs are smooth, and the program's warnings quote their upper ends, 10% higher.) Another method may prefer another site, spin or path than r²SCAN's. DD-PBE0 is PBE0 with 1/ε∞ of exact exchange, here 0.36. A full shell with a wide gap was tested for a magnetic state only in r²SCAN. There is no spin–orbit coupling, and no thermal or zero-point term. A cell's highest filled and lowest empty Kohn–Sham levels are given where they lie at the guest, shifted for its images, which can put them outside the gap.", "cells": "The film is modelled by 5 periodic cells, with no surface, which were chosen from 12 for a low energy and a wide gap. Each was built from chosen groups, with no dangling bond, by Wooten, Winer and Weaire's bond switching on our own rough springs, at a chosen 2.25 g/cm³, so its chemistry is assumed, and a deposited film has more defects. The learned potential PET-MAD-S 1.6 then relaxed each, with or without a brief anneal, and kept whichever of 40 or more local disturbances lowered it, and r²SCAN+rVV10 relaxed it to zero stress. This record uses 3 of them.", "check_against_measurements": "This film and charge haven't been checked. In the method's main check, which it missed, singly charged ions' barriers in SiO₂ and As₂Se₃ were about a quarter too low. Six looser comparisons were from 56% too low to 31% too high, and four disputed or doubtful measurements were missed by factors of 2 to 9.", "known_errors": "Cells' barriers scatter by a median 21% of their mean. A missed chain leaves a barrier too high, and a missed site too low. Searched twice as hard from another seed, 11 barriers under 2.8 eV moved by a mean of 7% (37% at worst). Higher ones are usually too high: 11 moved by a mean of 12% (39% at worst), mostly downwards. The RPA, at r²SCAN's structures, differed from 113 full shells' barriers by a mean of 4%, and VASP's r²SCAN from 14 barriers by 1%. In cells four times as large, 9 barriers at charge +1 moved by a mean of 1.4%, and 3 other saddles weren't found again. Real films have rarer and deeper traps, and other defects, than a few small cells do.", "film_alone": {"atoms_in_a_cell": {"Si": 40, "O": 40, "N": 18, "C": 10, "H": 14}, "density_g_per_cm3": 2.35, "r²SCAN_permittivity_at_Γ_as_a_median_of_three_cells": {"static": 4.79, "optical": 2.75}, "gap_at_Γ_eV": {"r²SCAN": 4.75, "r²SCAN+rVV10": 4.66, "PBEsol": 4.15, "HSE06": 5.63, "DD-PBE0": 7.36}}, "definitions": "A cell's barrier is the highest top on the lowest chain of hops found that takes the guest from its lowest site to a site at least 10 Å away, and counts from the lowest site. The search, in r²SCAN, pulled the guest from the low sites in many directions, ran elastic bands between some of them, converged the saddles that mattered, and relaxed to both sides of each. The other methods were run only at the first site and r²SCAN's one or two highest tops, so they can miss their own highest. It's that atom's own barrier, with no field and no other defect. The charge is the whole cell's, and the barrier has no correction for its images. The film's strain energy is that of its atoms as they stand, with the guest taken away, over the untouched film. Its lasting change compares the last site with the first, each emptied and relaxed. Two of the film's atoms count as bonded up to 0.33 Å over their covalent radii's sum, unless both are Si, Ge, B or P and they share two or more N, O or C neighbours. A bond is listed as broken or made only if their distance also changes by over 0.5 Å, and a metal's contacts with metals, Si or Ge aren't listed.", "this_charge's_mean_energy_over_the_stablest_at_mid-gap_eV": {"r²SCAN": 0.0, "HSE06": 0.0}, "mean_barrier_eV": {"r²SCAN": 3.17, "r²SCAN+rVV10": 3.18, "PBEsol": 2.95, "HSE06": 3.0, "DD-PBE0": 3.04}, "methods_spread_percent_of_r²SCAN's": 7, "methods_agree_on_the_cells'_order": false, "rates": {"about": "log₁₀ of the rate a second of such a move, from each method's mean barrier, with an assumed prefactor of 10¹³ a second, no field, and the film and the charge unchanged. An error of 0.2 eV is 1.5 powers of ten at 400 °C.", "100 °C": {"r²SCAN": -29.8, "r²SCAN+rVV10": -29.9, "PBEsol": -26.8, "HSE06": -27.5, "DD-PBE0": -28.1, "r²SCAN's_slowest_and_fastest_cells": [-40.4, -23.0]}, "400 °C": {"r²SCAN": -10.7, "r²SCAN+rVV10": -10.8, "PBEsol": -9.1, "HSE06": -9.5, "DD-PBE0": -9.8, "r²SCAN's_slowest_and_fastest_cells": [-16.6, -6.9]}}, "by_cell": {"cell 1": {"search": "7 paths that a learned potential proposed, 224 pulls (26 of them drawing together atoms of the film that had lost a bond) and 11 bands met 106 sites and 39 converged saddles, in 8,003 force calls, of which the last 4,018 gained little or nothing.", "barrier_eV": {"r²SCAN": 2.66, "r²SCAN+rVV10": 2.7, "PBEsol": 2.65, "HSE06": 2.37, "DD-PBE0": 2.38}, "r²SCAN": {"lowest_site": {"film's_bonds_changed": {"broken": {"Si–C": 1}}, "neighbours_Å": "C 2.01, O 2.15, Si 2.18", "guest's_Bader_charge_e": -0.63, "cell's_moment_μB": 0, "highest_filled_level": {"over_the_film's_valence_edge_eV": 0.49, "share_on_the_guest": 0.66}, "lowest_empty_level": {"over_the_film's_valence_edge_eV": 4.29, "share_on_the_guest": 0.35}, "film's_strain_energy_eV": 2.87, "atoms_within_3.6_Å_of_the_guest_xyz": "C -1.15 -1.01 -1.30; O 1.47 1.56 0.03; Si -0.41 -1.59 1.45; H -2.03 -0.39 -1.49; Si 0.23 -0.92 -2.52; O 0.92 0.63 -2.49; H -1.45 -2.03 -1.11; Si 2.15 1.13 -1.54; H -2.10 2.10 0.72; O -1.49 -1.03 2.48; N 1.09 -1.93 2.33; O 1.35 -2.06 -2.20; O -1.01 -3.06 0.99; O 3.17 -0.11 1.30; Si 2.61 -1.64 1.60; Si 1.81 2.72 1.24; O 2.57 -2.39 0.17"}, "highest_top": {"distance_from_the_lowest_site_Å": 5.9, "film's_bonds_changed_since_then": {"made": {"Si–C": 1}}, "neighbours_Å": "H 2.06, N 2.17, Si 2.18", "guest's_Bader_charge_e": -0.27, "cell's_moment_μB": 0, "highest_filled_level": {"over_the_film's_valence_edge_eV": 1.51, "share_on_the_guest": 0.7}, "lowest_empty_level": {"over_the_film's_valence_edge_eV": 3.36, "share_on_the_guest": 0.52}, "film's_strain_energy_eV": 0.69, "atoms_within_3.6_Å_of_the_guest_xyz": "H -1.34 -0.46 -1.50; N 0.55 1.95 0.78; Si -1.13 1.86 -0.13; C -1.89 0.54 -1.48; H 1.33 2.13 0.15; H -2.89 0.28 -1.11; O -2.08 2.09 1.21"}, "hops": [{"top_eV": 1.87, "neighbours_at_the_top_Å": "H 1.79, N 2.17, Si 2.50", "next_site_eV": 1.07, "neighbours_there_Å": "N 2.03, O 2.13, Si 2.37, Si 2.46", "guest_moves_Å": 2.0, "film's_largest_move_Å": 1.3, "lesser_sites_passed": 1}, {"top_eV": 1.98, "neighbours_at_the_top_Å": "N 2.07, Si 2.39, O 2.56", "next_site_eV": 1.0, "neighbours_there_Å": "H 1.51, C 2.06, O 2.31, N 2.34, Si 2.43", "guest_moves_Å": 2.1, "film's_largest_move_Å": 1.7, "lesser_sites_passed": 1}, {"top_eV": 1.78, "neighbours_at_the_top_Å": "H 1.56, O 2.31", "next_site_eV": 0.2, "neighbours_there_Å": "C 1.99, Si 2.23", "guest_moves_Å": 1.0, "film's_largest_move_Å": 3.1}, {"top_eV": 2.05, "neighbours_at_the_top_Å": "C 1.83, Si 2.28, Si 2.30", "next_site_eV": 0.34, "neighbours_there_Å": "C 1.98, Si 2.21", "guest_moves_Å": 2.2, "film's_largest_move_Å": 2.8, "lesser_sites_passed": 2}, {"top_eV": 2.66, "neighbours_at_the_top_Å": "H 2.06, N 2.17, Si 2.18", "next_site_eV": 1.42, "neighbours_there_Å": "H 1.72, N 2.06, Si 2.50", "guest_moves_Å": 3.8, "film's_largest_move_Å": 2.1, "lesser_sites_passed": 1}, {"top_eV": 2.11, "neighbours_at_the_top_Å": "H 1.57, N 2.16, H 2.19", "next_site_eV": 1.76, "neighbours_there_Å": "H 1.51, C 1.98", "guest_moves_Å": 2.3, "film's_largest_move_Å": 1.6, "lesser_sites_passed": 2}], "film's_bonds_changed_at_the_end": {"broken": {"C–H": 1}, "made": {"Si–C": 1}}, "lasting_change_in_the_film_eV": 0.0}}, "cell 2": {"search": "8 paths that a learned potential proposed, 806 pulls (147 of them drawing together atoms of the film that had lost a bond) and 20 bands met 230 sites and 92 converged saddles, in 25,499 force calls, of which the last 7,620 gained little or nothing.", "barrier_eV": {"r²SCAN": 2.89, "r²SCAN+rVV10": 2.91, "PBEsol": 2.49, "HSE06": 2.74, "DD-PBE0": 2.76}, "r²SCAN": {"lowest_site": {"film's_bonds_changed": {"broken": {"Si–C": 3}, "made": {"Si–Si": 1, "C–C": 1}}, "neighbours_Å": "C 2.02, Si 2.18, O 2.40, Si 2.67", "cell's_moment_μB": 0, "highest_filled_level": {"over_the_film's_valence_edge_eV": 0.63, "share_on_the_guest": 0.43}, "lowest_empty_level": {"over_the_film's_valence_edge_eV": 3.39, "share_on_the_guest": 0.4}, "film's_strain_energy_eV": 1.75, "atoms_within_3.6_Å_of_the_guest_xyz": "C 0.43 0.26 -1.95; Si 0.23 -2.12 0.44; O -0.37 2.34 0.40; Si -1.46 0.29 -2.15; Si 1.25 2.36 -0.06; C 1.28 1.60 -1.80; O 2.07 1.55 1.12; O 0.82 -1.89 1.97; O -2.48 -0.80 -1.47; N -1.46 -2.64 0.43; O -1.99 1.74 -1.67; Si -1.50 2.92 -0.69; Si -2.14 -2.35 -1.14; N 1.15 -3.21 -0.53; O 3.47 0.20 -0.59; O -0.93 -2.67 -2.21"}, "highest_top": {"distance_from_the_lowest_site_Å": 5.0, "film's_bonds_changed_since_then": "none", "neighbours_Å": "C 2.09, N 2.19, Si 2.34, Si 2.49", "cell's_moment_μB": 0, "highest_filled_level": {"over_the_film's_valence_edge_eV": 0.94, "share_on_the_guest": 0.5}, "film's_strain_energy_eV": 2.04, "atoms_within_3.6_Å_of_the_guest_xyz": "C 1.09 -0.38 1.75; N -0.61 -1.03 -1.83; Si 2.20 -0.79 0.16; Si 0.78 1.47 1.85; H 0.57 -1.13 2.34; Si -1.59 -2.13 -0.79; O -1.79 1.36 -1.64; Si -0.87 0.51 -2.63; O -0.49 -2.83 0.25; O -0.52 2.36 1.61; Si 1.11 -2.80 -0.20; H 1.98 -0.06 2.29; C 2.85 0.54 -1.06; N 0.54 1.46 -2.85; O 2.12 2.17 1.21; Si 2.41 2.41 -0.37; H -3.16 -1.08 0.85; Si 2.07 0.65 -2.75; N -3.06 1.73 0.57; Si 0.48 -2.04 -2.90"}, "hops": [{"top_eV": 2.79, "neighbours_at_the_top_Å": "H 1.61, N 2.56", "next_site_eV": 1.18, "neighbours_there_Å": "C 2.00, Si 2.21, O 2.37", "guest_moves_Å": 5.5, "film's_largest_move_Å": 1.6, "lesser_sites_passed": 7}, {"top_eV": 2.88, "neighbours_at_the_top_Å": "H 1.66, H 2.00, C 2.10, Si 2.44", "next_site_eV": 0.94, "neighbours_there_Å": "C 2.03, Si 2.23, N 2.37", "guest_moves_Å": 4.3, "film's_largest_move_Å": 2.0, "lesser_sites_passed": 11}, {"top_eV": 2.89, "neighbours_at_the_top_Å": "C 2.09, N 2.19, Si 2.34, Si 2.49", "next_site_eV": 0.16, "neighbours_there_Å": "C 2.01, N 2.20, Si 2.21, Si 2.57", "guest_moves_Å": 2.7, "film's_largest_move_Å": 1.9, "lesser_sites_passed": 4}, {"top_eV": 2.59, "neighbours_at_the_top_Å": "H 1.87, N 2.19, Si 2.29, N 2.31", "next_site_eV": 0.59, "neighbours_there_Å": "C 2.03, Si 2.23, N 2.31", "guest_moves_Å": 2.7, "film's_largest_move_Å": 1.9, "lesser_sites_passed": 3}, {"top_eV": 2.64, "top_is": "the highest point of a pull or a band, as no saddle converged", "neighbours_at_the_top_Å": "H 1.86, N 2.03", "next_site_eV": 0.8, "neighbours_there_Å": "H 1.51, N 2.07, N 2.19, O 2.30", "guest_moves_Å": 3.3, "film's_largest_move_Å": 2.0, "lesser_sites_passed": 1}, {"top_eV": 2.63, "neighbours_at_the_top_Å": "H 1.54, H 1.56, C 2.12, O 2.13", "next_site_eV": 1.1, "neighbours_there_Å": "H 1.53, C 2.00, O 2.25", "guest_moves_Å": 3.7, "film's_largest_move_Å": 1.9, "lesser_sites_passed": 4}], "film's_bonds_changed_at_the_end": {"broken": {"Si–Si": 1, "C–C": 1, "C–H": 1}, "made": {"Si–C": 3}}, "lasting_change_in_the_film_eV": -0.32}}, "cell 3": {"search": "11 paths that a learned potential proposed, 554 pulls (51 of them drawing together atoms of the film that had lost a bond) and 20 bands met 177 sites and 56 converged saddles, in 19,450 force calls, of which the last 7,753 gained little or nothing.", "barrier_eV": {"r²SCAN": 3.96, "r²SCAN+rVV10": 3.92, "PBEsol": 3.71, "HSE06": 3.88, "DD-PBE0": 3.99}, "r²SCAN": {"lowest_site": {"film's_bonds_changed": {"broken": {"Si–C": 1}}, "neighbours_Å": "C 2.03, Si 2.23, N 2.50", "guest's_Bader_charge_e": -0.55, "cell's_moment_μB": 0, "highest_filled_level": {"over_the_film's_valence_edge_eV": 0.86, "share_on_the_guest": 0.82}, "lowest_empty_level": {"over_the_film's_valence_edge_eV": 4.4, "share_on_the_guest": 0.37}, "film's_strain_energy_eV": 2.49, "atoms_within_3.6_Å_of_the_guest_xyz": "C -1.14 -0.57 -1.58; Si -1.53 1.33 0.94; N 1.71 0.17 1.82; H -1.66 -1.48 -1.27; H -1.90 0.16 -1.85; O 1.46 -1.12 -2.21; O -1.63 0.72 2.50; Si 0.01 -0.86 -2.98; O -1.13 2.92 0.64; N 3.21 0.30 -0.47; Si 3.05 -0.60 0.97; O -0.11 -1.43 3.09; O 0.85 2.72 2.04; O -3.09 1.61 0.53; Si 2.89 -0.39 -1.99; Si 2.18 1.85 2.13; O 2.76 -2.17 0.67"}, "highest_top": {"distance_from_the_lowest_site_Å": 8.6, "film's_bonds_changed_since_then": {"made": {"Si–C": 1}}, "neighbours_Å": "H 1.71, H 1.80", "guest's_Bader_charge_e": -0.02, "cell's_moment_μB": 0, "highest_filled_level": {"over_the_film's_valence_edge_eV": 1.9, "share_on_the_guest": 0.82}, "film's_strain_energy_eV": 0.81, "atoms_within_3.6_Å_of_the_guest_xyz": "H 0.03 -1.20 1.22; H -0.90 1.55 0.16; C -0.60 2.13 -0.82; H -0.72 1.51 -1.73; C 0.74 -2.15 1.01; O 1.93 -0.14 2.11; O -2.98 -0.29 -0.98; H 0.06 -2.87 1.48; O 1.03 -2.27 -2.08; Si 0.97 -3.06 -0.64; Si 1.01 3.09 -0.79; O -0.57 -0.64 -3.33; O -1.76 -2.46 -1.69; Si 2.26 -1.73 2.03; N -0.26 2.58 2.49; O 3.21 0.30 -1.58"}, "hops": [{"top_eV": 1.5, "neighbours_at_the_top_Å": "C 1.84, Si 2.33, O 2.39, Si 2.47", "next_site_eV": 0.17, "neighbours_there_Å": "C 2.00, Si 2.19, O 2.23", "guest_moves_Å": 2.7, "film's_largest_move_Å": 2.3, "lesser_sites_passed": 2}, {"top_eV": 2.96, "neighbours_at_the_top_Å": "H 1.57, N 2.11", "next_site_eV": 2.38, "neighbours_there_Å": "H 1.51, C 2.04, N 2.19", "guest_moves_Å": 3.7, "film's_largest_move_Å": 1.5, "lesser_sites_passed": 3}, {"top_eV": 3.02, "neighbours_at_the_top_Å": "H 1.51, C 1.98", "next_site_eV": 2.4, "neighbours_there_Å": "H 1.51, C 2.06, O 2.43, O 2.56", "guest_moves_Å": 2.3, "film's_largest_move_Å": 1.5, "lesser_sites_passed": 1}, {"top_eV": 3.96, "neighbours_at_the_top_Å": "H 1.71, H 1.80", "next_site_eV": 2.18, "neighbours_there_Å": "C 2.03, Si 2.24, N 2.27", "guest_moves_Å": 3.2, "film's_largest_move_Å": 2.1, "lesser_sites_passed": 1}, {"top_eV": 3.08, "neighbours_at_the_top_Å": "H 1.85, N 2.11, Si 2.37", "next_site_eV": 2.07, "neighbours_there_Å": "H 1.53, C 2.03, N 2.29", "guest_moves_Å": 0.9, "film's_largest_move_Å": 2.4}, {"top_eV": 3.2, "neighbours_at_the_top_Å": "H 1.51, C 2.01", "next_site_eV": 3.04, "neighbours_there_Å": "H 1.54, C 1.99, O 2.16, Si 2.46, C 2.61", "guest_moves_Å": 2.1, "film's_largest_move_Å": 1.0, "lesser_sites_passed": 1}], "film's_bonds_changed_at_the_end": {"broken": {"C–H": 1}, "made": {"Si–C": 1}}, "lasting_change_in_the_film_eV": 0.0}}}, "run_times": ["further relaxations at one charge, in r²SCAN at the searches' cutoff, in our DFT code, 3 runs (123 atoms): 78 to 94 s each on one H100.", "a stretch of the search for hops, in r²SCAN at the searches' cutoff, in our DFT code, 6 runs (123 atoms): 449 to 2,705 s each on one H100.", "searches for saddles and their ends with a learned potential, and not DFT, 6 runs (123 atoms): 170 to 391 s each on one shared H100.", "saddles from proposed paths, in r²SCAN at the searches' cutoff, in our DFT code, 3 runs (123 atoms): 124 to 274 s each on one H100.", "bands that could complete a lower chain, in r²SCAN at the searches' cutoff, in our DFT code, 3 runs (123 atoms): 66 to 102 s each on one H100.", "single points in r²SCAN, with the search for lower states, in our DFT code, 10 runs (122 to 123 atoms): 104 to 645 s each on 8 vCPUs (AMD EPYC 9755).", "single points in r²SCAN, then r²SCAN+rVV10, then PBEsol, with the search for lower states, in our DFT code, 7 runs (123 atoms): 162 to 411 s each on 8 vCPUs (AMD EPYC 9755).", "single points in HSE06, then DD-PBE0, with the search for lower states, in our DFT code, 7 runs (123 atoms): 31 to 57 s each on one H100.", "relaxations of the film with the guest taken out, in r²SCAN at the searches' cutoff, in our DFT code, 3 runs (122 atoms): 150 to 219 s each on 4 vCPUs (AMD EPYC 9755)."]}